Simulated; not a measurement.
{"step": "Ru(EtCp)(dmpd)* + O* → Ru(EtCp)* + CH3C(CH2)CHC(CH3)CH2O*", "covered_by": "O*, 12 in the cell, or 7.5 a nm²", "abbreviations": {"dmpd": "2,4-dimethylpentadienyl, C7H11", "EtCp": "ethylcyclopentadienyl, C7H9"}, "face": "Ru(0001)", "about": "Part of a network of reactions for the thermal atomic layer deposition of Ru on itself. The slab was cut from the crystal at rev-vdW-DF2's lattice (a = 2.711, c = 4.276 Å), and is 6.4 Å thick, with its lowest 50% of atoms held. In rev-vdW-DF2's tests of this slab with Cl, CO and an adatom, a finer k-mesh than the energies' moved an energy of adsorption by up to 0.01 eV (0.5%), a wider cell (where the site was the same) by 0.01 eV (0.6%), and more held layers by 0.07 eV (3.3%), where the percentages are of those energies' mean size.", "method": "Plane-wave PAW DFT in our DFT code. rev-vdW-DF2 made the structures and vibrations, from starts that learned potentials proposed, and r²SCAN+rVV10, optB88-vdW and RPBE are single points on those structures. optB88-vdW is close kin to rev-vdW-DF2, so their agreement shows little. RPBE has no dispersion, so it binds large fragments too weakly, to the slab and to each other. A star marks what is adsorbed. Energies are electronic, with no zero-point energy unless they say so. PET-MAD ran with D3 dispersion. The slab is Ru100, with its lowest 50 atoms held, in a cell of 1.59 nm² by 27.5 Å, with a dipole correction. Its k-mesh is 2×2 shifted for structures and 3×3 shifted for energies, which are extrapolated from a Gaussian smearing of 0.2 eV. Each energy had a search for lower electronic states. rev-vdW-DF2's also tested for a magnet, and the other methods have spin only where it found one. In a bond or a structure the slab's atoms are marked (s) and the layer's (l), and z is from the slab's highest atom under the layer alone. Atoms count as bonded within 1.22 times the sum of their covalent radii plus 0.1 Å, and hollows of different stacking aren't told apart. Wavenumbers are with the slab held still, so by the reduced mass the stretch of a bond to one of its atoms is too low, by up to about half where that atom is much the lighter. The layer is held still too, so the stretch of a heavy atom's bond to one of its light atoms can be several times too low. The layer's copies are spectators, and whatever the equation names is added to them. Every structure has that same count, which stay whole on the slab but are arranged anew, and its energy is taken against the layer alone, as its own search arranged it, which needn't be the lowest way. What is added can squeeze the spectators into the rest of a small cell, which can cost more than on a wide face at this coverage. Only a metal atom that is added, bare or in a complex, may bond to spectators, and not if one of its ligands is their like. Any other bond to one counts as another species, and so as another step. Whether such a layer would form, or last at a process's temperature, isn't tested here. Each reactant and product is at its lowest found, in a cell of its own with the whole layer. But Ru(EtCp)(dmpd)* was sought by landing the free molecule, so a lower form may lie behind a barrier. A path may pass through such a form, and the values still count from the given one.", "the_layer_alone_in_rev-vdW-DF2": {"copies_by_their_bonds": {"O to 3 Ru": 12}}, "search": "The learned potential PET-MAD began 64 scans, and refined the lowest. DFT tried 2 of its lowest paths, and a lower one may exist. Moves between sites, of the spectators too, are taken to be faster than the step.", "known_errors": ["Against 15 barriers of small molecules on Ru, Rh, Ir and NiAl, derived from measurements (three are those of functionals that match molecular beams, one of them RPBE), the mean absolute error was 0.41 eV (46% of the mean size) in rev-vdW-DF2, 0.50 (55%) in r²SCAN+rVV10, 0.35 (39%) in optB88-vdW and 0.16 (18%) in RPBE. On average rev-vdW-DF2 put the 7 from the gas 0.56 eV (77%) too low, the 5 splittings on the surface 0.29 eV (31%) too low and the 3 recombinations 0.28 eV (22%) too high. In rev-vdW-DF2, 29 differences between them of over 0.2 eV (0.87 on average) were 58% off, and 86% had the right sign. So rev-vdW-DF2 missed our pass mark (0.2 eV and 25%, with differences under 50% off and 85% right in sign). RPBE met it. Trends between faces are barely tested. No measured case had a halogen, a precursor or a large ligand, or was on Mo or a silicide.", "In all 26 whole reactions that were checked against tabulated enthalpies (of metal halides, carbonyls and RuO₄), all four methods put the way from the gaseous precursor to the film too far uphill, by a mean 1.6 to 1.9 eV a molecule (47% to 57% of the mean size). Their spread doesn't show this error, and how it's shared among the steps is unknown.", "That check is of clean faces. Among spectators only two values were checked, water's binding among O on Ru and CO's barrier to burning among O on Rh (with 0.44 of a layer, against the measured 0.5), and the mean absolute error was 0.18 eV (20% of the mean size) in rev-vdW-DF2, 0.33 (37%) in r²SCAN+rVV10, 0.18 (21%) in optB88-vdW and 0.27 (30%) in RPBE. These are too few for a pass.", "A lower arrangement may exist. A fragment that is no step's reactant has seldom had such a start.", "Of 161 random states and tops on covered faces, a search twice as long from another seed found one lower by over 0.1 eV for 29 (18%), by 1.12 eV at most, and only a higher one for 25. It found one for 1 of the 2 that had none.", "In 14 random cases with no spin in the narrower cells, VASP's r²SCAN+rVV10 gave the saddles' heights over their two ends within 0.008 eV of this program's on average (1.0% of their mean size), and 0.04 eV at worst."], "outcome": "On the lowest proposed path DFT couldn't converge this step's saddle, so the barrier is only an estimate, which may be too high or too low. The top is no stationary point: DFT relaxed it with its reacting coordinates held where PET-MAD's path was highest, and with springs on any other bond within the adsorbate that was about to part. Its distances from the slab were held too, as a first relaxation slid away from that point or was otherwise unsound. ", "in_rev-vdW-DF2": {"apart": {"Ru(EtCp)(dmpd)*": "C to 1 Ru", "O*": "O to 3 Ru"}, "at_the_top": {"bonds_to_the_slab_Å": {"C28–Ru(s)": [2.29], "H29–Ru(s)": [1.87], "O36–Ru(s)": [2.06, 2.11, 2.12]}, "own_bonds_Å": {"Ru1–C2": 2.15, "C2–C5": 1.43, "C5–C6": 1.49, "C5–C10": 1.41, "C10–C12": 1.39, "Ru1–C13": 2.2, "C12–C13": 1.47, "C12–C16": 1.49, "C20–C24": 1.52, "Ru1–C27": 2.19, "C24–C27": 1.49, "Ru1–C28": 2.24, "C27–C28": 1.46, "C28–H29": 1.15, "Ru1–C30": 2.14, "C28–C30": 1.46, "Ru1–C32": 2.21, "C30–C32": 1.41, "Ru1–C34": 2.16, "C27–C34": 1.44, "C32–C34": 1.43, "Ru1–O36": 2.34}, "bader_charge_e": -0.17, "bader_charges_e": {"Ru1": 0.81, "C2": -0.16, "C5": 0.01, "C6": 0.02, "C10": -0.03, "C12": 0.02, "C13": -0.2, "C16": 0.01, "C20": 0.03, "C24": 0.06, "C27": -0.05, "C28": -0.21, "C30": -0.1, "C32": -0.07, "C34": -0.09, "O36": -0.88}, "work_function_eV": {"the_layer_alone": 6.06, "with_it": 4.19}, "wavenumbers_cm-1": "83i 49i 24 37 39 58 60 75 82 95 100 111 144 164 181 216 231 232 266 273 280 314 318 354 372 392 410 420 439 451 495 511 534 539 552 575 600 607 650 757 769 799 815 820 844 850 868 888 891 905 922 969 978 980 1000 1010 1022 1043 1055 1059 1066 1073 1111 1158 1165 1204 1243 1251 1253 1300 1335 1336 1345 1348 1349 1364 1389 1394 1395 1403 1411 1422 1426 1430 1453 1454 1463 1513 2373 2814 2866 2895 2919 2930 2933 2965 2975 2986 3003 3015 3022 3023 3023 3033 3034 3054 3130 3148", "to_the_nearest_spectators_Å": ["H26–O(l) 2.30", "H19–O(l) 2.43", "H17–O(l) 2.51"]}}, "notes": ["Some of the clean face's values are from a cell of another width.", "The clean face's top is no saddle.", "The two faces' tops are bound in unlike ways, so their difference includes a change of path."], "run_times": ["a search for a fragment's layers with the learned potential PET-MAD (137 atoms): 3,325 s on 16 vCPUs (AMD EPYC).", "anneals by molecular dynamics, and relaxations with a learned potential, and not DFT (112 atoms): 113 s on one shared H100.", "relaxations with a learned potential, and not DFT (112 atoms): 1 s on one shared H100.", "rev-vdW-DF2 relaxation of a slab in our DFT code, 4 runs (112 atoms): 83 to 99 s each on 16 vCPUs (AMD EPYC).", "rev-vdW-DF2 single point on a slab in our DFT code, with a search for lower electronic states, 3 runs (112 atoms): 66 to 700 s each on 16 vCPUs (AMD EPYC).", "a search for a fragment's poses with the learned potential PET-MAD (135 atoms): 786 s on 16 vCPUs (AMD EPYC).", "a search for a step's saddles with the learned potential PET-MAD, 2 runs (136 to 148 atoms): 7,418 to 9,525 s each on 16 vCPUs (AMD EPYC, Intel Xeon).", "a search for a fragment's poses among spectators with the learned potential PET-MAD (147 atoms): 390 s on 16 vCPUs (AMD EPYC).", "rev-vdW-DF2 search for a saddle and its ends in our DFT code, with the learned potential PET-MAD choosing the steps (148 atoms): 33,349 s on 16 vCPUs (Intel Xeon).", "r²SCAN+rVV10 single point on a slab in our DFT code, with a search for lower electronic states, 2 runs (112 to 148 atoms): 411 to 693 s each on 16 vCPUs (AMD EPYC).", "optB88-vdW single point on a slab in our DFT code, with a search for lower electronic states, 2 runs (112 to 148 atoms): 93 to 144 s each on 16 vCPUs (AMD EPYC).", "RPBE single point on a slab in our DFT code, with a search for lower electronic states, 2 runs (112 to 148 atoms): 111 to 369 s each on 16 vCPUs (AMD EPYC, Intel Xeon).", "rev-vdW-DF2 relaxation of a held top in our DFT code, with the learned potential PET-MAD choosing the steps (148 atoms): 530 s on 16 vCPUs (Intel Xeon).", "a run of our DFT code that needed more memory (148 atoms): 496 s on 16 vCPUs (Intel Xeon).", "rev-vdW-DF2 single point on a slab in our DFT code, with a search for lower electronic states (148 atoms): 979 s on 32 vCPUs (Intel Xeon).", "rev-vdW-DF2 force constants of an adsorbate by finite differences in our DFT code, 6 runs (148 atoms): 1,538 to 4,077 s each on 16 vCPUs (AMD EPYC, Intel Xeon)."]}